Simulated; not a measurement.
{"formula": "NaSbO3", "space_group": "R-3", "property": "dielectric response", "method": {"name": "r²SCAN perturbation theory, at 0 K", "program": "dft", "known_error": "In our tests against measurements, in r²SCAN, electronic permittivities of main-group and closed-shell compounds were typically 4% too high (65 crystals), and static ones under 20 were 4% off (85, mostly measured at room temperature)."}, "notes": ["The indices and the reflectance, at normal incidence, hold well below the gap and above the vibrations, and the polarisability is by Clausius and Mossotti's relation. A single permittivity is a mean over directions, and the single index and the reflectance follow from the mean electronic permittivity. The principal indices are listed lowest first, and the birefringence is their spread.", "Tensors have x along a and y in the plane of a and b, and a Born tensor is that of the atom at its site's listed position, with a row for each direction of the field.", "The listed frequencies are harmonic, at Γ and transverse, with each degenerate set given once. Stability away from Γ wasn't calculated.", "The values leave out spin–orbit coupling.", "The remaining notes are on the crystal's structure and ground state.", "The gap in r²SCAN is typically 20 to 30% too narrow, by our tests."], "caution": "The crystal's structure or ground state is in some doubt; see the notes after the results.", "structure": {"cell": {"a": 5.313, "c": 15.901}, "sites": [["Na", "6c", 0, 0, 0.1396], ["Sb", "6c", 0, 0, 0.3393], ["O", "18f", 0.0102, 0.3881, 0.9295]], "relaxed_in": "r²SCAN", "starting_structure": "a measured one from the Crystallography Open Database"}, "values": {"static_permittivity": 7.37, "electronic_permittivity": 3.1, "ionic_permittivity": 4.27, "refractive_index": 1.76, "principal_refractive_indices": [1.622, 1.827, 1.827], "birefringence": 0.205, "reflectance_below_the_gap": 0.076, "electronic_polarisability_Å3_per_formula_unit": 6.37, "static_permittivity_tensor": [[8.19, 0, 0], [0, 8.19, 0], [0, 0, 5.75]], "electronic_permittivity_tensor": [[3.34, 0, 0], [0, 3.34, 0], [0, 0, 2.63]], "born_charges_e": [{"site": "Na", "mean": 1.14, "tensor": [[1.05, 0.03, 0], [-0.03, 1.05, 0], [0, 0, 1.34]]}, {"site": "Sb", "mean": 4.14, "tensor": [[4.88, 0.01, 0], [-0.01, 4.88, 0], [0, 0, 2.67]]}, {"site": "O", "mean": -1.76, "tensor": [[-2.25, -0.52, 0.04], [-0.49, -1.71, -0.13], [0.13, -0.17, -1.33]]}], "infrared_active_frequencies_cm-1": [180, 197, 296, 318, 509, 556, 580, 661], "permittivity_that_each_adds": [0.37, 0.77, 0.01, 1.58, 0.86, 0.43, 0.26, 0.01], "other_optical_frequencies_cm-1": [156, 203, 205, 232, 303, 312, 490, 601, 652, 657], "highest_polar_longitudinal_frequency_cm-1": 693}, "measured": ["The measured refractive index is 1.631, for light polarised along c, for white light, on a natural crystal (Olmi and Sabelli, European Journal of Mineralogy, 1994).", "The measured birefringence is 0.21, uniaxial negative, by a rotary compensator, on a natural crystal (Olmi and Sabelli, European Journal of Mineralogy, 1994).", "An index that is measured with visible or near-infrared light lies above its long-wavelength limit, and the more so the nearer the light is to the gap.", "Measured: refractive index 1.75 (powder, commercial grade, about 95% pure)."], "ground_state": {"method": "r²SCAN", "program": "dft", "energy_above_hull_meV_per_atom": 0, "magnetic_order": "none"}, "notes_on_the_results": {"notes": ["Of the 4.27 that the ions add to the mean permittivity, 1.58 comes from the vibration at 318 cm⁻¹ (kinetic energy 88% O and 12% Sb), 0.86 from that at 509 cm⁻¹ (90% O) and 0.77 from that at 197 cm⁻¹ (69% Na and 28% O). The lowest vibration that adds 0.1 or more is at 180 cm⁻¹ (87% Na and 12% Sb), and adds 0.37. The polar vibrations' mean frequency, weighted by what each adds and taken over inverse squares, is 286 cm⁻¹.", "The lowest optical vibration's kinetic energy is 79% Sb and 17% Na, and the highest one's 99% O.", "The structure's symmetry forbids piezoelectricity.", "The remaining notes are on the crystal's structure and ground state.", "Learned potentials relaxed some other structures of this formula and put them higher, and DFT didn't calculate them, so one may still be lower."]}, "run_times": {"this_property": ["r²SCAN DFPT Γ-point phonons, permittivity and Born charges with their ground state (10 atoms, 81 k-points, further k-points of its own for the field's response): 28 s on 4 vCPUs (AMD EPYC 9R45)."]}}